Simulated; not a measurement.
{"material": "amorphous SiO₂/largely crystalline HfO₂ with an oxide layer of 75% V and 25% W", "family": "dipole layers between amorphous silica and largely crystalline hafnia", "design": {"dopant": "W", "codopant": "V", "share": 75}, "added_cations_1e14_per_cm2": {"V": 5.44, "W": 1.81}, "method": "Learned potentials made this structure. NEP89 quenched the two films, and PET-MAD relaxed them, and then, with every mass set to 25 u, melted the middle of the stack at 5000 K, held it at 3200 K for 4.5 ps, cooled it to 1400 K in 9 ps and then to 100 K, and relaxed it. r²SCAN at 500 eV (PAW, Γ point, dipole correction) then relaxed it for up to 12 steps, towards 0.12 eV/Å. Atoms tagged 0 stayed where the potentials put them, and those tagged 2 moved as one body. The undoped stacks' and crystalline oxides' values were calculated beforehand in the DFT code, with the same PAW files. A threshold shift is the vacuum step of a blank, which is the same stack with a layer of HfO₂, less this stack's.", "check_against_measurements": "This method missed its check: for six elements, differences between mean shifts were 0.32 V off, where 0.25 was allowed and predicting no change gives 0.44. That supports a large change's direction, and not its size. The other quantities are unchecked. No measured shift was compared for V. No measured shift was compared for W.", "limits": "There is no silicon channel, gate metal or fixed charge, and the layer was put at the interface by hand. The potentials have no explicit long-range electrostatics. PET-MAD's energies favour large dipoles more than r²SCAN's do, so it probably exaggerates differences between layers. The slab's free faces can set its gap. The melt's height is fixed by an assumed volume for each oxide, which the added thickness mostly repeats.", "note": "This is one small glass. Its step scatters from glass to glass by 0.6 to 1.2 V, depending on the layer, so only the mean of many is a prediction. A state's shares are as the DFT code divides it among the atoms, and another division would give other shares.", "zero_of_the_shifts": "The blank only adds HfO₂ to HfO₂, which should shift nothing, yet its vacuum step lies 0.26 ± 0.05 V from that of the stack with no layer, for an unknown cause. So the zero of these shifts is unsure by about that much, and those from the blank were mostly more negative than the measured ones. This layer's mean shift is negative from the blank and positive from the stack with no layer, so the calculation doesn't show which way it moves a threshold.", "threshold_shift_of_all_cells_V": {"mean": -0.19, "standard_error": 0.072, "cells": 119, "mean_from_the_stack_with_no_layer": 0.081}, "r2SCAN": {"vacuum_step_hafnia_less_silica_eV": -1.102, "slab_gap_eV": 2.129, "highest_filled_state_shares": {"Si": 0.0, "O": 0.95, "Hf": 0.05, "V": 0.0, "W": 0.0}, "lowest_empty_state_shares": {"Si": 0.0, "O": 0.25, "Hf": 0.01, "V": 0.67, "W": 0.07}, "threshold_shift_V": -0.441, "largest_force_left_eV_per_angstrom": 0.106, "dopants": {"V": {"effective_coordination_number": 3.79, "oxygen_bond_angstrom": 1.718, "share_of_its_oxygens_on_Si": 0.0, "share_of_its_oxygens_on_Hf": 0.67}, "W": {"effective_coordination_number": 5.01, "oxygen_bond_angstrom": 1.864, "share_of_its_oxygens_on_Si": 0.0, "share_of_its_oxygens_on_Hf": 0.64}}, "Si_O_Si_bridges": 47, "oxygens_on_one_Si": 2, "O_O_bonds": 0}, "structure_from_the_learned_potentials": {"cell_angstrom": [10.5, 10.5, 30.0], "elements": "Si O Si Si Si O O O O Si O O Si O O O O O Si O O Si O O Si Si O Si O Si O O O O Si O O Si O Si O O O Si Si O Si Si Si O Si O O O Si O O O O O O O O Si O O O O O Si O O Hf O Hf O O O O O O Hf O O O Hf Hf O Hf O O Hf Hf Hf O O Hf O Hf O O Hf Hf Hf O Hf O O O Hf O O Hf Hf Hf O O O O O O Hf O O Hf O O O O O O O O O O Hf O O Hf Hf O O O O V O O V V W O W O O O V O O O O O O O O O O O V O O O V O", "tags": "00001001110001000001110011011001110110111000011011000011100110111100100022121212221221212222211121112112212222112212212112211122222111111211111111111111111111111111111111111", "positions_angstrom": [[8.664, 9.329, 6.162], [10.185, 8.838, 6.101], [7.684, 6.596, 6.015], [7.259, 2.282, 8.441], [7.8, 9.501, 12.696], [2.057, 10.131, 6.083], [5.978, 1.662, 7.647], [2.289, 5.989, 11.33], [4.445, 7.458, 11.843], [2.796, 2.392, 8.986], [9.453, 3.037, 5.168], [3.985, 9.291, 7.558], [4.941, 5.082, 6.188], [10.01, 10.404, 9.469], [10.035, 4.465, 7.417], [1.264, 8.725, 8.147], [8.048, 9.364, 7.682], [1.68, 3.224, 8.214], [7.469, 8.053, 8.482], [3.578, 9.888, 12.454], [3.517, 7.364, 9.401], [2.014, 10.191, 12.113], [6.226, 5.941, 5.672], [8.746, 0.332, 5.552], [5.207, 4.36, 9.122], [3.736, 6.476, 10.757], [8.416, 2.32, 7.326], [9.111, 0.856, 10.443], [4.205, 3.113, 9.153], [5.539, 1.998, 6.101], [4.389, 0.881, 5.831], [9.971, 6.099, 11.742], [0.096, 8.024, 10.316], [7.826, 1.423, 9.662], [3.386, 0.126, 6.872], [2.212, 2.232, 10.46], [0.444, 4.905, 9.813], [2.026, 5.938, 6.036], [8.447, 0.096, 11.704], [4.784, 9.052, 11.75], [6.715, 3.721, 9.047], [6.88, 1.986, 5.179], [7.811, 8.13, 5.414], [4.512, 8.522, 8.859], [0.859, 4.606, 8.331], [10.086, 2.021, 10.987], [1.061, 2.356, 11.58], [1.22, 8.806, 6.525], [0.823, 5.268, 11.329], [4.8, 5.289, 10.399], [9.922, 4.499, 5.788], [8.8, 5.603, 5.393], [1.813, 5.718, 7.636], [5.887, 7.891, 8.341], [9.303, 7.447, 11.065], [0.977, 3.875, 12.164], [6.213, 9.336, 12.483], [4.932, 5.23, 7.792], [3.539, 5.602, 5.57], [1.877, 9.925, 10.493], [1.582, 1.202, 12.592], [0.9, 5.006, 5.272], [4.885, 9.451, 10.164], [0.709, 9.299, 9.557], [8.057, 7.745, 10.0], [8.448, 5.664, 17.771], [4.967, 3.49, 5.877], [1.839, 7.519, 5.782], [0.902, 9.261, 12.812], [8.409, 1.913, 5.754], [7.998, 6.759, 7.63], [3.024, 1.074, 8.116], [6.219, 5.213, 23.306], [7.331, 3.463, 23.015], [4.698, 6.993, 20.76], [10.052, 10.46, 22.818], [8.585, 10.402, 19.372], [7.661, 1.714, 24.829], [6.938, 1.604, 14.708], [4.852, 1.71, 24.781], [10.051, 3.456, 22.814], [3.555, 10.46, 24.404], [8.735, 7.769, 19.307], [2.083, 10.459, 23.012], [7.332, 10.465, 23.016], [10.269, 0.211, 20.586], [0.967, 1.71, 23.295], [8.68, 5.204, 20.552], [0.969, 8.71, 23.297], [2.41, 8.711, 24.827], [2.41, 1.713, 24.821], [8.807, 3.46, 24.402], [0.969, 5.209, 23.296], [9.899, 3.428, 20.574], [3.886, 9.414, 18.717], [4.754, 7.454, 16.572], [6.22, 8.714, 23.304], [6.032, 5.332, 21.086], [7.013, 5.12, 19.239], [8.736, 1.803, 20.887], [4.803, 10.463, 22.822], [9.986, 6.802, 20.724], [2.124, 5.259, 19.346], [8.806, 10.462, 24.404], [7.663, 5.211, 24.832], [2.071, 8.574, 19.262], [10.104, 1.711, 24.774], [4.853, 5.212, 24.78], [2.081, 6.96, 23.014], [6.216, 1.713, 23.305], [9.68, 2.128, 14.096], [3.601, 1.509, 20.52], [3.555, 6.959, 24.406], [3.553, 3.46, 24.405], [10.257, 9.066, 14.378], [10.05, 6.959, 22.814], [4.853, 8.71, 24.777], [6.002, 10.451, 19.22], [2.41, 5.21, 24.826], [0.177, 9.452, 18.551], [5.972, 1.616, 21.217], [8.809, 6.961, 24.405], [7.663, 8.717, 24.831], [0.81, 1.938, 21.247], [4.595, 10.185, 20.683], [0.289, 4.263, 18.82], [4.802, 6.961, 22.821], [10.105, 5.208, 24.771], [4.802, 3.46, 22.822], [2.082, 3.462, 23.009], [10.105, 8.706, 24.773], [5.563, 10.172, 16.118], [6.864, 1.538, 17.389], [5.892, 8.644, 21.226], [1.932, 8.002, 17.161], [5.565, 8.94, 17.777], [5.999, 3.347, 19.418], [7.331, 6.964, 23.021], [7.185, 1.581, 19.555], [4.507, 3.332, 20.748], [0.932, 7.396, 14.704], [0.35, 8.702, 21.117], [0.26, 1.679, 18.969], [3.508, 5.152, 20.857], [8.095, 2.898, 14.394], [8.735, 8.151, 12.434], [2.808, 3.338, 19.306], [9.03, 9.061, 18.278], [7.037, 0.503, 16.136], [9.534, 4.297, 17.362], [0.232, 5.518, 16.6], [2.08, 1.609, 19.153], [3.431, 6.873, 19.083], [8.299, 9.75, 14.221], [9.025, 0.797, 16.347], [0.709, 7.22, 16.356], [5.882, 7.018, 18.949], [0.74, 5.146, 21.154], [0.77, 0.075, 15.21], [5.735, 5.001, 17.493], [3.037, 5.225, 17.403], [7.582, 9.358, 17.219], [7.651, 3.806, 13.188], [9.828, 8.272, 16.438], [3.294, 8.527, 21.005], [8.448, 3.806, 15.882], [0.854, 6.875, 19.267], [10.335, 1.474, 15.609], [1.832, 10.453, 20.053], [0.271, 2.836, 16.539], [2.652, 1.121, 17.628], [4.489, 6.119, 17.593], [8.494, 3.318, 18.731]]}, "structure_after_r2SCAN": {"cell_angstrom": [10.5, 10.5, 30.0], "elements": "Si O Si Si Si O O O O Si O O Si O O O O O Si O O Si O O Si Si O Si O Si O O O O Si O O Si O Si O O O Si Si O Si Si Si O Si O O O Si O O O O O O O O Si O O O O O Si O O Hf O Hf O O O O O O Hf O O O Hf Hf O Hf O O Hf Hf Hf O O Hf O Hf O O Hf Hf Hf O Hf O O O Hf O O Hf Hf Hf O O O O O O Hf O O Hf O O O O O O O O O O Hf O O Hf Hf O O O O V O O V V W O W O O O V O O O O O O O O O O O V O O O V O", "tags": "00001001110001000001110011011001110110111000011011000011100110111100100022121212221221212222211121112112212222112212212112211122222111111211111111111111111111111111111111111", "positions_angstrom": [[8.664, 9.329, 6.162], [10.185, 8.838, 6.101], [7.684, 6.596, 6.015], [7.259, 2.282, 8.441], [7.788, 9.459, 12.684], [2.057, 10.131, 6.083], [5.978, 1.662, 7.647], [2.288, 5.953, 11.311], [4.408, 7.457, 11.849], [2.792, 2.388, 8.992], [9.453, 3.037, 5.168], [3.985, 9.291, 7.558], [4.941, 5.082, 6.188], [9.999, 10.383, 9.462], [10.035, 4.465, 7.417], [1.264, 8.725, 8.147], [8.048, 9.364, 7.682], [1.68, 3.224, 8.214], [7.469, 8.053, 8.482], [3.564, 9.886, 12.467], [3.516, 7.36, 9.397], [1.989, 10.159, 12.141], [6.226, 5.941, 5.672], [8.746, 0.332, 5.552], [5.206, 4.36, 9.123], [3.73, 6.468, 10.751], [8.416, 2.32, 7.326], [9.1, 0.83, 10.439], [4.195, 3.119, 9.169], [5.539, 1.998, 6.101], [4.389, 0.881, 5.831], [9.968, 6.073, 11.738], [0.088, 7.996, 10.307], [7.821, 1.411, 9.659], [3.386, 0.126, 6.872], [2.198, 2.202, 10.461], [0.432, 4.888, 9.812], [2.026, 5.938, 6.036], [8.442, 0.05, 11.692], [4.759, 9.046, 11.753], [6.714, 3.718, 9.047], [6.88, 1.986, 5.179], [7.811, 8.13, 5.414], [4.512, 8.522, 8.859], [0.859, 4.606, 8.331], [10.071, 1.995, 10.987], [1.047, 2.324, 11.58], [1.22, 8.806, 6.525], [0.819, 5.238, 11.328], [4.815, 5.297, 10.399], [9.922, 4.499, 5.788], [8.8, 5.603, 5.393], [1.813, 5.718, 7.636], [5.887, 7.891, 8.341], [9.298, 7.415, 11.054], [0.966, 3.845, 12.163], [6.201, 9.309, 12.466], [4.932, 5.23, 7.792], [3.539, 5.602, 5.57], [1.85, 9.897, 10.521], [1.547, 1.171, 12.602], [0.9, 5.006, 5.272], [4.862, 9.449, 10.168], [0.699, 9.281, 9.561], [8.052, 7.732, 9.997], [8.317, 5.475, 17.864], [4.967, 3.49, 5.877], [1.839, 7.519, 5.782], [0.903, 9.21, 12.856], [8.409, 1.913, 5.754], [7.998, 6.759, 7.63], [3.024, 1.074, 8.116], [6.081, 4.985, 23.384], [7.192, 3.235, 23.094], [4.578, 6.77, 20.83], [9.914, 10.233, 22.896], [8.467, 10.189, 19.448], [7.523, 1.486, 24.908], [6.806, 1.45, 14.799], [4.714, 1.482, 24.86], [9.913, 3.228, 22.892], [3.416, 10.232, 24.483], [8.636, 7.569, 19.344], [1.944, 10.232, 23.091], [7.194, 10.237, 23.094], [10.137, -0.013, 20.669], [0.829, 1.482, 23.373], [8.561, 4.989, 20.603], [0.831, 8.482, 23.376], [2.272, 8.483, 24.905], [2.272, 1.485, 24.899], [8.669, 3.232, 24.481], [0.831, 4.981, 23.374], [9.784, 3.21, 20.649], [3.771, 9.19, 18.781], [4.642, 7.24, 16.638], [6.082, 8.486, 23.382], [5.91, 5.115, 21.16], [6.874, 4.91, 19.314], [8.601, 1.598, 20.965], [4.665, 10.235, 22.9], [9.864, 6.576, 20.802], [2.012, 5.038, 19.398], [8.668, 10.235, 24.483], [7.525, 4.983, 24.91], [1.949, 8.36, 19.304], [9.966, 1.483, 24.852], [4.715, 4.984, 24.858], [1.943, 6.732, 23.092], [6.078, 1.486, 23.383], [9.534, 1.997, 14.156], [3.46, 1.273, 20.585], [3.417, 6.731, 24.484], [3.414, 3.232, 24.483], [10.204, 8.945, 14.382], [9.912, 6.731, 22.892], [4.715, 8.482, 24.855], [5.89, 10.227, 19.292], [2.272, 4.982, 24.904], [0.071, 9.23, 18.582], [5.831, 1.385, 21.291], [8.671, 6.733, 24.484], [7.525, 8.489, 24.909], [0.688, 1.714, 21.319], [4.48, 9.959, 20.757], [0.171, 4.075, 18.885], [4.664, 6.733, 22.899], [9.967, 4.98, 24.849], [4.664, 3.233, 22.9], [1.944, 3.234, 23.087], [9.967, 8.478, 24.852], [5.439, 9.995, 16.195], [6.715, 1.365, 17.476], [5.768, 8.423, 21.299], [1.798, 7.757, 17.206], [5.446, 8.746, 17.824], [5.88, 3.122, 19.508], [7.193, 6.736, 23.099], [7.055, 1.366, 19.646], [4.37, 3.1, 20.824], [0.82, 7.236, 14.699], [0.186, 8.488, 21.192], [0.108, 1.475, 19.047], [3.388, 4.931, 20.92], [7.944, 2.756, 14.467], [8.725, 8.108, 12.424], [2.69, 3.11, 19.379], [8.919, 8.872, 18.335], [6.911, 0.348, 16.222], [9.399, 4.111, 17.447], [0.079, 5.347, 16.65], [1.933, 1.395, 19.235], [3.322, 6.643, 19.139], [8.272, 9.675, 14.214], [8.892, 0.624, 16.422], [0.572, 7.031, 16.352], [5.766, 6.816, 19.024], [0.607, 4.916, 21.233], [0.665, -0.036, 15.26], [5.601, 4.784, 17.595], [2.906, 5.021, 17.452], [7.464, 9.165, 17.268], [7.491, 3.633, 13.24], [9.72, 8.123, 16.432], [3.163, 8.303, 21.056], [8.317, 3.674, 15.939], [0.758, 6.66, 19.376], [10.188, 1.328, 15.667], [1.685, 10.231, 20.116], [0.158, 2.667, 16.601], [2.5, 0.902, 17.714], [4.358, 5.913, 17.656], [8.382, 3.106, 18.78]]}, "run_times": ["melt and quench of 2 cells with the learned potential PET-MAD, 64 runs (173 atoms): 3,516 to 6,441 s each on 4 vCPUs (AMD EPYC).", "r²SCAN relaxation, 128 runs (173 atoms): 107 to 1,546 s each on 16 vCPUs (AMD EPYC, Intel Xeon).", "HSE06 single point, 4 runs (173 atoms): 647 to 3,188 s each on 16 vCPUs (AMD EPYC, Intel Xeon)."]}